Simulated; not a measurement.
{"formula": "ZnMnCr4S8", "space_group": "F-43m", "property": "lattice thermal conductivity", "of": {"temperature_K": 300}, "method": {"name": "the phonons' Boltzmann equation with three-phonon, four-phonon and isotope scattering but none by spins, and wave-like tunnelling between branches, on forces from r²SCAN", "program": "The DFT code, phono3py 4.13 and FourPhonon 1.3, with our own scripts for the force constants", "known_error": "In our test of r²SCAN near 300 K on 44 crystals that are bonded in three dimensions, it lay typically 13% above single crystals' measured values and 50% above polycrystals', and one in ten was off by a factor of 2. None of those was a metal or a magnet, or held hydrogen."}, "notes": ["The conductivity is a mean over directions, for the perfect lattice as it is at 0 K, whether or not that survives to this temperature.", "The force constants were fitted to the forces in 56 randomly displaced supercells, with Born charges found by perturbation theory with PBEsol+U, on the crystal as relaxed in that, with a U of 2.8 eV on Cr and 3.9 eV on Mn.", "The forces are those of the ferrimagnetic state that was calculated, at 0 K. Heat that the spins carry is left out, and so is their scattering of phonons. That scattering would lower the lattice's part, above all where the spins are disordered. In our test at 300 K, MnF₂, MnO and MnTe, and NiO and Fe₂O₃ with a U, came out at 0.7 to 1.4 times their measured conductivities, but Cr₂O₃ at 3.4 times.", "The strongest bonds set the cubic forces' share, which says little of a loosely held atom.", "The carriers' medians are weighted by the heat that each mode carries, and that of the free path needn't be the product of the other two. These medians follow whichever modes still carry the heat, so more scattering can raise them.", "Branches are counted from the lowest at each wavevector.", "The phonons' mesh has 729 wavevectors, and a listed mode's share of the heat is that of all its equivalent wavevectors together. The modes nearest Γ also stand for the longer waves that the mesh misses, so their shares, and those of the lowest frequencies, depend on the mesh.", "Tunnelling between branches is in the conductivity, and is left out of the shares of the heat and of the medians.", "The crystal is taken as perfectly ordered, and any mixing of its elements on one kind of site, as in a solid solution, would usually lower the conductivity, and greatly if their masses differ widely.", "An element's sites are numbered in the order in which the structure lists them.", "The heat capacity and the diffusivity too are the vibrations' alone.", "Wavevectors q are in the reciprocal axes of the conventional cell.", "The remaining notes are on the crystal's structure and ground state.", "r²SCAN can choose the wrong magnetic order, or give one to a crystal that really has none."], "caution": "The crystal's structure or ground state is in some doubt; see the notes after the results.", "structure": {"cell": {"a": 10.045}, "sites": [["Zn", "4a", 0, 0, 0], ["Mn", "4c", 0.25, 0.25, 0.25], ["Cr", "16e", 0.6246, 0.6246, 0.6246], ["S", "16e", 0.3861, 0.3861, 0.3861], ["S", "16e", 0.8651, 0.8651, 0.8651]], "relaxed_in": "r²SCAN", "starting_structure": "a calculated one from the Materials Project"}, "values": {"conductivity_W_per_m_K": 17, "isotopically_pure_conductivity_W_per_m_K": 17, "conductivity_in_100_nm_grains_W_per_m_K": 7.3, "frequency_below_which_heat_is_carried_in_100_nm_grains_cm-1": {"50%": 83, "90%": 194}, "percent_of_heat_by_the_lowest_three_branches_in_100_nm_grains": 70, "lattice_thermal_diffusivity_mm2_per_s": 8.5, "isochoric_heat_capacity_MJ_per_m3_K": 2.02, "heat_carriers": {"median_free_path_nm": 180, "median_speed_km_per_s": 3.2, "median_lifetime_ps": 38, "percent_of_heat_capacity_that_carries_half_the_heat": 0.72}, "frequency_below_which_heat_is_carried_cm-1": {"50%": 62, "90%": 146}, "percent_of_heat_by_frequency_cm-1": {"0 to 20": 7, "20 to 40": 17, "40 to 60": 25, "60 to 80": 24, "80 to 100": 11, "100 to 120": 5, "120 to 140": 1, "140 to 160": 3, "160 to 180": 2, "180 to 200": 1, "over 200": 4}, "percent_of_heat_by_branch": {"1": 26, "2": 34, "3": 26, "4": 1, "5": 1, "6": 0, "7 to 42": 11}, "modes_that_carry_the_most_heat": [{"branch": 3, "at": "q = (1/9, 1/9, 1/9)", "equivalent_wavevectors": 8, "frequency_cm-1": 41, "speed_km_per_s": 6.3, "lifetime_ps": 110, "percent_of_heat": 8.1}, {"branch": 3, "at": "q = (1/3, 1/9, 1/9)", "equivalent_wavevectors": 24, "frequency_cm-1": 73, "speed_km_per_s": 5.7, "lifetime_ps": 34, "percent_of_heat": 4.5}, {"branch": 2, "at": "q = (2/9, 2/9, 0)", "equivalent_wavevectors": 12, "frequency_cm-1": 37, "speed_km_per_s": 3.5, "lifetime_ps": 140, "percent_of_heat": 3.9}, {"branch": 1, "at": "q = (2/9, 0, 0)", "equivalent_wavevectors": 6, "frequency_cm-1": 26, "speed_km_per_s": 3.5, "lifetime_ps": 230, "percent_of_heat": 3.8}, {"branch": 2, "at": "q = (2/9, 0, 0)", "equivalent_wavevectors": 6, "frequency_cm-1": 26, "speed_km_per_s": 3.5, "lifetime_ps": 230, "percent_of_heat": 3.8}, {"branch": 2, "at": "q = (1/3, 1/9, 1/9)", "equivalent_wavevectors": 24, "frequency_cm-1": 41, "speed_km_per_s": 3.2, "lifetime_ps": 86, "percent_of_heat": 3.6}, {"branch": 1, "at": "q = (1/9, 1/9, 1/9)", "equivalent_wavevectors": 8, "frequency_cm-1": 20, "speed_km_per_s": 3.1, "lifetime_ps": 200, "percent_of_heat": 3.6}, {"branch": 2, "at": "q = (1/9, 1/9, 1/9)", "equivalent_wavevectors": 8, "frequency_cm-1": 20, "speed_km_per_s": 3.1, "lifetime_ps": 200, "percent_of_heat": 3.6}], "heat_capacity_weighted_anharmonic_linewidth_percent_of_frequency": 0.61, "cubic_forces_at_classical_thermal_displacements_percent_of_harmonic": 16, "four_phonon_percent_of_heat_carrying_phonons_scattering": 4, "tunnelling_percent_of_conductivity": 2}, "ground_state": {"method": "r²SCAN", "program": "dft", "energy_above_hull_meV_per_atom": 1, "magnetic_order": "ferrimagnetic"}, "notes_on_the_results": {"notes": ["The conductivity would be 5% higher without four-phonon scattering, and 1% lower in the relaxation-time approximation.", "Our own correction for the longest sound waves, which phono3py's mesh samples poorly, gives 13% of the conductivity.", "The grains' walls are taken to scatter every phonon. The conductivity in grains includes 0.23 W/(m K) of tunnelling, which was calculated again with the walls' scattering added to the modes' widths.", "By the fitted force constants, the lowest optical mode at Γ is 129 cm⁻¹, with 66% of its kinetic energy on Zn, 18% on S and 15% on Cr; and the lowest mode of the waves that double the cell, at L, is 73 cm⁻¹, moving the atoms mostly across the wavevector, with 44% of its kinetic energy on S (23% on S1 and 21% on S2) and 38% on Cr. A mode can be low because its atoms are heavy, so these shares needn't show which atom is held most loosely.", "A separate calculation of its harmonic spectrum, by frozen waves, found no imaginary mode at its own wavevectors.", "The remaining notes are on the crystal's structure and ground state.", "Without a U, the gap in r²SCAN of a compound with moments on an open d shell can be several times too narrow."]}, "run_times": {"this_property": ["Drawing of randomly displaced supercells: 1 s on 4 vCPUs (AMD EPYC).", "r²SCAN single point, 60 runs (spin-polarised): from 14 s (42 atoms, 12 k-points) to 64 s (70 atoms, 16 k-points) on 16 vCPUs, summing to 32 min.", "PBEsol+U single point, 2 runs (14 atoms, spin-polarised): 12 s (4×4×4 k-mesh) and 16 s (6×6×6 k-mesh) on 4 vCPUs (AMD EPYC).", "PBEsol+U relaxation (14 atoms, 4×4×4 k-mesh, spin-polarised, 5 steps): 16 s on 4 vCPUs (AMD EPYC).", "PBEsol+U single point with band energies, 2 runs (14 atoms, 6×6×6 k-mesh, spin-polarised): 18 s (bands at 6 k-points) and 30 s (bands at 33 k-points) on 4 vCPUs (AMD EPYC).", "PBEsol+U DFPT permittivity and Born charges with their ground state (14 atoms, 5×5×5 k-mesh, further k-points of its own for the field's response, spin-polarised): 36 s on 16 vCPUs (AMD EPYC).", "phono3py and FourPhonon, phonon Boltzmann transport with three-phonon scattering and randomly sampled four-phonon processes, after a fit of force constants to given forces (14 atoms, 729 three-phonon q-points): 2.0 min on 16 vCPUs (AMD EPYC).", "Together these used 9.3 vCPU-hours."]}}